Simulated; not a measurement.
{"material": "Re(0001) on LaAlO₃(10−10) (rhombohedral perovskite structure)", "family": "metal films on oxides and halides", "design": {"metal": "Re(0001)", "substrate": "LaAlO3(10-10)"}, "interface": "Re(0001) on LaAlO₃(10−10) (rhombohedral perovskite structure)", "metal_structure": "hcp", "model": "A clean film on a clean face, at 0 K. It is strained to a common cell with at least six of its atoms to a layer, and never to a smaller one or a multiple of that, even where the two lattices match, so it usually meets the face at many different sites. The work of adhesion is the work to part them, or twice the metal's surface energy if that is less. The contact angle follows from it by the Young–Dupré equation.", "method": "r²SCAN+rVV10 with PAW at 450 eV, in the DFT code. The learned potential PET-MAD searched for the face's reconstruction and the film's placing, and DFT relaxed the lowest that it found, with the ceramic's lower half held and the film's outer layers rigid. There is no dipole correction. Each material's crystal and surface energy, and an insulator's band edges, were calculated once beforehand, and aren't among this design's timed runs.", "check_against_measurements": {"summary": "The work of adhesion was compared with published wetting, mostly read at second hand (Harding 1970, Ogino 1973, Li 1992, Gladkikh 2015, and others). Nearly all is of liquid drops, whose works were divided by 0.78, the median ratio of the liquids' measured tensions to the calculated surface energies. On 46 pairs, changes were 0.73 J/m² off, against 0.84 for predicting none, but changes of substrate alone were no better than predicting none, and Fe, Co and Ni on silica came out about 1 J/m² too low. So the least change is supported only for a change of metal. A single contact angle, fitted to all pairs, does better, at 0.60. Pairs that reacted in the laboratory were left out, though some are allowed here, such as Ti on MgO. The angle was not scored, and the height and the barrier are unchecked. Three pairs that were found later, on Y₂O₃ and BaTiO₃, were missed by 0.4 to 0.6 J/m², and leave those figures nearly as they are. Only 16 of the listed crystals were compared, so the rest are unchecked, as are films of Sb, Bi and compounds.", "properties": {"work of adhesion": {"bar": "missed, with an error in a change of 0.73 J/m² where at most 0.45 was allowed, and 73% of signs right where 80% were needed", "least_change_taken_as_resolved": "0.8 J/m²"}}, "failed": {"a work of adhesion's change between two substrates": "an error in a change of 0.68 J/m², against a bar of 0.45 and 0.60 for predicting no change"}}, "caution": "Some of these results are doubtful; see the notes after them.", "work_of_adhesion_J_per_m2": 1.18, "work_to_part_J_per_m2": 1.18, "work_to_part_before_sides_relax_J_per_m2": 1.64, "work_to_part_by_PET_MAD_J_per_m2": 0.87, "given_back_as_sides_relax_J_per_m2": {"film": 0.16, "ceramic": 0.3}, "contact_angle_degrees": 129, "metal_surface_energy_J_per_m2": 3.21, "ceramic_surface_energy_mean_of_both_faces_J_per_m2": 1.86, "first_layer_above_highest_ceramic_atom_angstrom": 1.62, "first_layer_to_nearest_ceramic_atom": {"Re–O": {"least_angstrom": 2.01, "mean_angstrom": 3.01, "film_atoms": 22, "film_atoms_near_the_least": 6, "near_means_within_angstrom": 0.35}, "Re–La": {"least_angstrom": 3.11, "mean_angstrom": 3.81, "film_atoms": 22, "film_atoms_near_the_least": 6, "near_means_within_angstrom": 0.35}, "Re–Al": {"least_angstrom": 2.95, "mean_angstrom": 3.9, "film_atoms": 22, "film_atoms_near_the_least": 4, "near_means_within_angstrom": 0.35}}, "in_the_top_angstrom_of_a_cell_of_the_bare_face": "2 O and 2 La", "area_angstrom2": 140.0, "film_principal_strains": [0.0137, -0.0431], "angle_as_laid_between_film_shortest_in_plane_bond_and_face_shortest_repeat_degrees": 0.0, "k_mesh": [5, 1, 1], "electron_barrier_with_HSE06_edges_eV": 1.84, "ceramic_HSE06_gap_on_its_mesh_eV": 5.29, "barrier_range_over_the_middle_atoms_eV": 0.85, "barrier_definition": "The bulk's HSE06 conduction edge, lined up on the electrostatic potential at the slab's middle atoms, less the slab's r²SCAN+rVV10 Fermi level. The range is the span of those atoms' line-ups. That span is between single sites of a thin, relaxed slab, and isn't the mean's error. In 173 test designs the innermost atoms alone moved the mean by at most about 0.25 eV.", "bulk_HSE06_and_r2SCAN_edges_seconds_on_16_CPUs": 36, "crystals": ["LaAlO₃ is indexed in R-3c, with a = 5.353 Å, c = 13.077 Å, as DFT relaxed it. It started from the Crystallography Open Database's entry 1521190, which PET-MAD relaxed first."], "structure_relaxed_by_PET_MAD": {"cell_angstrom": [[-2.028, 4.954, 0.0], [-24.205, -9.908, 0.0], [0.0, 0.0, 29.359]], "elements": ["O", "O", "O", "O", "O", "O", "La", "La", "La", "La", "Al", "Al", "Al", "Al", "O", "O", "O", "O", "O", "O", "O", "O", "O", "O", "O", "O", "La", "La", "La", "La", "Al", "Al", "Al", "Al", "O", "O", "O", "O", "O", "O", "O", "O", "O", "O", "O", "O", "La", "La", "La", "La", "Al", "Al", "Al", "Al", "O", "O", "O", "O", "O", "O", "O", "O", "O", "O", "O", "O", "La", "La", "La", "La", "Al", "Al", "Al", "Al", "O", "O", "O", "O", "O", "O", "O", "O", "O", "O", "O", "O", "La", "La", "La", "La", "Al", "Al", "Al", "Al", "O", "O", "O", "O", "O", "O", "O", "O", "O", "O", "O", "O", "La", "La", "La", "La", "Al", "Al", "Al", "Al", "O", "O", "O", "O", "O", "O", "Re", "Re", "Re", "Re", "Re", "Re", "Re", "Re", "Re", "Re", "Re", "Re", "Re", "Re", "Re", "Re", "Re", "Re", "Re", "Re", "Re", "Re", "Re", "Re", "Re", "Re", "Re", "Re", "Re", "Re", "Re", "Re", "Re", "Re", "Re", "Re", "Re", "Re", "Re", "Re", "Re", "Re", "Re", "Re", "Re", "Re", "Re", "Re", "Re", "Re", "Re", "Re", "Re", "Re", "Re", "Re", "Re", "Re", "Re", "Re", "Re", "Re", "Re", "Re", "Re", "Re", "Re", "Re", "Re", "Re", "Re", "Re", "Re", "Re", "Re", "Re", "Re", "Re", "Re", "Re", "Re", "Re", "Re", "Re", "Re", "Re", "Re", "Re"], "positions_angstrom": [[-9.143, -3.412, 5.501], [-21.245, -8.366, 5.501], [-4.887, 3.45, 5.5], [-16.99, -1.504, 5.5], [-2.165, 1.704, 6.619], [-14.267, -3.25, 6.619], [-9.204, 1.975, 6.414], [-21.306, -2.979, 6.414], [-1.154, -0.43, 6.414], [-13.257, -5.385, 6.414], [-4.099, -1.662, 6.667], [-16.202, -6.616, 6.667], [-12.167, 0.79, 6.666], [-24.27, -4.164, 6.666], [-8.427, -0.256, 6.62], [-20.53, -5.211, 6.62], [-12.676, -0.862, 6.94], [-24.778, -5.816, 6.94], [-5.618, -0.837, 6.94], [-17.72, -5.791, 6.94], [-6.52, 1.701, 7.312], [-18.623, -3.254, 7.312], [-11.534, -3.302, 7.31], [-23.637, -8.256, 7.31], [-11.018, 1.032, 8.05], [-23.121, -3.922, 8.05], [-4.028, 1.285, 8.011], [-16.13, -3.669, 8.011], [-10.05, -1.262, 8.011], [-22.152, -6.216, 8.011], [-1.026, 2.49, 7.869], [-13.128, -2.465, 7.869], [-7.066, -0.016, 7.87], [-19.168, -4.97, 7.87], [-3.108, -1.03, 8.05], [-15.211, -5.984, 8.05], [-7.554, -1.738, 8.636], [-19.656, -6.692, 8.636], [-2.582, 3.373, 8.636], [-14.684, -1.581, 8.636], [-1.46, 0.888, 8.992], [-13.562, -4.066, 8.992], [-8.498, 0.82, 8.993], [-20.601, -4.134, 8.993], [-5.961, 0.223, 9.473], [-18.064, -4.731, 9.473], [-11.146, -4.558, 9.594], [-23.248, -9.512, 9.594], [-7.12, 2.866, 9.595], [-19.222, -2.089, 9.595], [-10.082, 1.654, 9.596], [-22.185, -3.3, 9.596], [-2.006, -0.817, 9.596], [-14.108, -5.771, 9.596], [-12.173, -1.861, 9.473], [-24.276, -6.816, 9.473], [-4.518, 2.408, 10.194], [-16.621, -2.546, 10.194], [-9.612, -2.408, 10.194], [-21.715, -7.362, 10.194], [-10.572, 0.054, 10.511], [-22.676, -4.906, 10.508], [-3.482, -0.025, 10.48], [-15.576, -4.984, 10.496], [-2.981, 4.371, 11.159], [-15.064, -0.608, 11.171], [-8.022, -0.402, 11.007], [-20.096, -5.333, 11.028], [-1.963, 2.092, 11.014], [-14.053, -2.86, 11.022], [-5.061, 0.815, 11.047], [-17.148, -4.122, 11.062], [-11.09, -1.668, 11.076], [-23.237, -6.605, 11.065], [-7.13, -2.719, 11.163], [-19.254, -7.672, 11.16], [-11.619, -3.366, 11.674], [-23.743, -8.297, 11.674], [-6.586, 1.697, 11.666], [-18.761, -3.334, 11.675], [-5.575, -0.745, 11.953], [-17.648, -5.712, 11.968], [-12.546, -0.902, 12.015], [-24.698, -5.843, 11.954], [-9.982, -1.484, 12.7], [-22.241, -6.367, 12.843], [-3.064, -1.237, 12.587], [-15.177, -6.146, 12.655], [-11.091, 1.16, 12.703], [-23.241, -3.732, 12.593], [-26.218, -4.975, 12.75], [-14.104, -0.006, 12.765], [-6.026, -2.445, 12.738], [-18.159, -7.418, 12.753], [-4.132, 1.363, 12.718], [-16.242, -3.48, 12.648], [-8.44, 0.765, 13.296], [-20.785, -4.171, 13.391], [-1.543, 0.87, 13.371], [-13.64, -4.081, 13.325], [-2.492, 3.348, 13.633], [-14.566, -1.598, 13.699], [-7.475, -1.683, 13.677], [-19.623, -6.586, 13.599], [-6.703, 2.858, 14.012], [-18.857, -2.201, 14.012], [-12.019, -2.078, 14.239], [-24.191, -7.107, 14.236], [-6.057, 0.477, 14.155], [-18.156, -4.47, 14.2], [-8.93, -0.772, 14.012], [-21.071, -5.758, 14.089], [-2.94, 1.716, 14.026], [-15.032, -3.248, 13.992], [-10.946, -4.228, 14.057], [-23.03, -9.202, 14.016], [-3.889, 1.03, 15.336], [-15.938, -4.326, 15.013], [-10.341, -0.345, 14.945], [-22.055, -6.123, 15.553], [-25.121, -7.141, 17.201], [-26.064, -4.652, 17.16], [-27.853, -6.618, 17.258], [-29.5, -8.731, 17.18], [-28.858, -4.182, 17.047], [-30.605, -6.308, 17.223], [-32.359, -8.287, 17.198], [-34.122, -10.303, 16.916], [-33.342, -5.794, 17.164], [-35.105, -7.784, 17.247], [-36.862, -9.799, 17.184], [-38.548, -11.867, 17.202], [-37.871, -7.362, 17.275], [-39.56, -9.415, 17.193], [-41.278, -11.452, 17.252], [-43.049, -13.454, 17.249], [-42.299, -8.962, 17.01], [-44.033, -11.014, 17.245], [-45.772, -12.983, 17.221], [-47.521, -15.005, 17.173], [-46.764, -10.489, 17.075], [-48.515, -12.592, 17.172], [-24.824, -5.6, 19.367], [-25.82, -3.125, 19.346], [-27.564, -5.15, 19.375], [-29.323, -7.202, 19.375], [-26.56, -7.657, 19.344], [-30.306, -4.72, 19.323], [-32.079, -6.742, 19.377], [-33.812, -8.786, 19.32], [-31.055, -9.219, 19.343], [-34.836, -6.275, 19.357], [-36.573, -8.31, 19.404], [-38.305, -10.332, 19.365], [-35.531, -10.763, 19.342], [-39.332, -7.857, 19.403], [-41.076, -9.87, 19.325], [-42.795, -11.917, 19.416], [-40.041, -12.368, 19.373], [-43.77, -9.428, 19.361], [-45.556, -11.453, 19.366], [-47.287, -13.495, 19.352], [-44.542, -13.955, 19.369], [-48.293, -11.013, 19.346], [-25.067, -7.13, 21.634], [-26.081, -4.653, 21.634], [-27.82, -6.679, 21.634], [-29.56, -8.706, 21.634], [-28.834, -4.202, 21.634], [-30.574, -6.229, 21.634], [-32.313, -8.256, 21.634], [-34.053, -10.282, 21.634], [-33.328, -5.779, 21.634], [-35.067, -7.805, 21.634], [-36.806, -9.832, 21.634], [-38.546, -11.859, 21.634], [-37.82, -7.355, 21.634], [-39.56, -9.382, 21.634], [-41.3, -11.408, 21.634], [-43.039, -13.435, 21.634], [-42.314, -8.931, 21.634], [-44.053, -10.958, 21.634], [-45.793, -12.985, 21.634], [-47.532, -15.011, 21.634], [-46.807, -10.508, 21.634], [-48.546, -12.534, 21.634], [-24.825, -5.629, 23.859], [-25.839, -3.152, 23.859], [-27.579, -5.178, 23.859], [-29.318, -7.205, 23.859], [-26.565, -7.655, 23.859], [-30.332, -4.728, 23.859], [-32.072, -6.754, 23.859], [-33.811, -8.781, 23.859], [-31.058, -9.232, 23.859], [-34.825, -6.304, 23.859], [-36.565, -8.331, 23.859], [-38.304, -10.358, 23.859], [-35.551, -10.808, 23.859], [-39.318, -7.88, 23.859], [-41.058, -9.907, 23.859], [-42.797, -11.934, 23.859], [-40.044, -12.384, 23.859], [-43.811, -9.457, 23.859], [-45.551, -11.484, 23.859], [-47.29, -13.51, 23.859], [-44.537, -13.961, 23.859], [-48.304, -11.033, 23.859]]}, "structure_relaxed_by_DFT": {"cell_angstrom": [[-2.028, 4.954, 0.0], [-24.205, -9.908, 0.0], [0.0, 0.0, 29.359]], "elements": ["O", "O", "O", "O", "O", "O", "La", "La", "La", "La", "Al", "Al", "Al", "Al", "O", "O", "O", "O", "O", "O", "O", "O", "O", "O", "O", "O", "La", "La", "La", "La", "Al", "Al", "Al", "Al", "O", "O", "O", "O", "O", "O", "O", "O", "O", "O", "O", "O", "La", "La", "La", "La", "Al", "Al", "Al", "Al", "O", "O", "O", "O", "O", "O", "O", "O", "O", "O", "O", "O", "La", "La", "La", "La", "Al", "Al", "Al", "Al", "O", "O", "O", "O", "O", "O", "O", "O", "O", "O", "O", "O", "La", "La", "La", "La", "Al", "Al", "Al", "Al", "O", "O", "O", "O", "O", "O", "O", "O", "O", "O", "O", "O", "La", "La", "La", "La", "Al", "Al", "Al", "Al", "O", "O", "O", "O", "O", "O", "Re", "Re", "Re", "Re", "Re", "Re", "Re", "Re", "Re", "Re", "Re", "Re", "Re", "Re", "Re", "Re", "Re", "Re", "Re", "Re", "Re", "Re", "Re", "Re", "Re", "Re", "Re", "Re", "Re", "Re", "Re", "Re", "Re", "Re", "Re", "Re", "Re", "Re", "Re", "Re", "Re", "Re", "Re", "Re", "Re", "Re", "Re", "Re", "Re", "Re", "Re", "Re", "Re", "Re", "Re", "Re", "Re", "Re", "Re", "Re", "Re", "Re", "Re", "Re", "Re", "Re", "Re", "Re", "Re", "Re", "Re", "Re", "Re", "Re", "Re", "Re", "Re", "Re", "Re", "Re", "Re", "Re", "Re", "Re", "Re", "Re", "Re", "Re"], "positions_angstrom": [[-9.143, -3.412, 5.501], [-21.245, -8.366, 5.501], [-4.887, 3.45, 5.5], [-16.99, -1.504, 5.5], [-2.165, 1.704, 6.619], [-14.267, -3.25, 6.619], [-9.204, 1.975, 6.414], [-21.306, -2.979, 6.414], [-1.154, -0.43, 6.414], [-13.257, -5.385, 6.414], [-4.099, -1.662, 6.667], [-16.202, -6.616, 6.667], [-12.167, 0.79, 6.666], [-24.27, -4.164, 6.666], [-8.427, -0.256, 6.62], [-20.53, -5.211, 6.62], [-12.676, -0.862, 6.94], [-24.778, -5.816, 6.94], [-5.618, -0.837, 6.94], [-17.72, -5.791, 6.94], [-6.52, 1.701, 7.312], [-18.623, -3.254, 7.312], [-11.534, -3.302, 7.31], [-23.637, -8.256, 7.31], [-11.018, 1.032, 8.05], [-23.121, -3.922, 8.05], [-4.028, 1.285, 8.011], [-16.13, -3.669, 8.011], [-10.05, -1.262, 8.011], [-22.152, -6.216, 8.011], [-1.026, 2.49, 7.869], [-13.128, -2.465, 7.869], [-7.066, -0.016, 7.87], [-19.168, -4.97, 7.87], [-3.108, -1.03, 8.05], [-15.211, -5.984, 8.05], [-7.554, -1.738, 8.636], [-19.656, -6.692, 8.636], [-2.582, 3.373, 8.636], [-14.684, -1.581, 8.636], [-1.46, 0.888, 8.992], [-13.562, -4.066, 8.992], [-8.498, 0.82, 8.993], [-20.601, -4.134, 8.993], [-5.961, 0.223, 9.473], [-18.064, -4.731, 9.473], [-11.146, -4.558, 9.594], [-23.248, -9.512, 9.594], [-7.12, 2.866, 9.595], [-19.222, -2.089, 9.595], [-10.082, 1.654, 9.596], [-22.185, -3.3, 9.596], [-2.006, -0.817, 9.596], [-14.108, -5.771, 9.596], [-12.173, -1.861, 9.473], [-24.276, -6.816, 9.473], [-4.518, 2.408, 10.194], [-16.621, -2.546, 10.194], [-9.612, -2.408, 10.194], [-21.715, -7.362, 10.194], [-10.569, 0.057, 10.526], [-22.676, -4.9, 10.515], [-3.475, -0.027, 10.486], [-15.573, -4.985, 10.514], [-2.977, 4.366, 11.148], [-15.06, -0.612, 11.166], [-8.035, -0.413, 11.032], [-20.117, -5.344, 11.042], [-1.981, 2.087, 11.03], [-14.075, -2.862, 11.042], [-5.06, 0.817, 11.047], [-17.155, -4.119, 11.069], [-11.092, -1.67, 11.078], [-23.239, -6.604, 11.068], [-7.128, -2.71, 11.153], [-19.249, -7.663, 11.144], [-11.642, -3.366, 11.654], [-23.754, -8.304, 11.655], [-6.596, 1.69, 11.654], [-18.775, -3.336, 11.655], [-5.566, -0.748, 11.944], [-17.651, -5.711, 11.975], [-12.549, -0.896, 12.012], [-24.704, -5.84, 11.941], [-9.973, -1.501, 12.714], [-22.254, -6.371, 12.826], [-3.054, -1.223, 12.622], [-15.176, -6.128, 12.705], [-11.074, 1.162, 12.744], [-23.239, -3.735, 12.625], [-26.219, -4.971, 12.725], [-14.109, -0.0, 12.749], [-6.023, -2.445, 12.721], [-18.169, -7.423, 12.73], [-4.136, 1.377, 12.699], [-16.26, -3.459, 12.66], [-8.462, 0.768, 13.277], [-20.804, -4.183, 13.347], [-1.558, 0.867, 13.331], [-13.659, -4.084, 13.303], [-2.507, 3.345, 13.594], [-14.58, -1.604, 13.674], [-7.472, -1.662, 13.636], [-19.654, -6.599, 13.553], [-6.704, 2.833, 13.997], [-18.876, -2.241, 14.0], [-12.047, -2.084, 14.202], [-24.208, -7.102, 14.223], [-6.065, 0.474, 14.131], [-18.18, -4.476, 14.184], [-8.93, -0.765, 14.043], [-21.088, -5.763, 14.074], [-2.943, 1.717, 14.014], [-15.039, -3.254, 14.013], [-10.986, -4.198, 14.038], [-23.043, -9.197, 13.997], [-3.91, 1.002, 15.291], [-15.93, -4.414, 14.97], [-10.413, -0.241, 14.862], [-22.108, -6.112, 15.526], [-25.122, -7.184, 17.206], [-26.038, -4.69, 17.167], [-27.855, -6.626, 17.244], [-29.514, -8.738, 17.183], [-28.854, -4.201, 16.972], [-30.592, -6.311, 17.195], [-32.358, -8.32, 17.218], [-34.116, -10.308, 16.8], [-33.303, -5.84, 17.114], [-35.105, -7.767, 17.226], [-36.871, -9.79, 17.156], [-38.531, -11.854, 17.161], [-37.835, -7.334, 17.263], [-39.56, -9.402, 17.187], [-41.266, -11.445, 17.24], [-43.059, -13.432, 17.227], [-42.3, -8.968, 16.981], [-44.029, -10.996, 17.231], [-45.774, -12.982, 17.18], [-47.54, -15.01, 17.118], [-46.76, -10.5, 17.078], [-48.522, -12.597, 17.127], [-24.805, -5.629, 19.306], [-25.817, -3.149, 19.28], [-27.556, -5.169, 19.286], [-29.32, -7.206, 19.331], [-26.563, -7.677, 19.282], [-30.308, -4.734, 19.244], [-32.072, -6.758, 19.318], [-33.811, -8.804, 19.275], [-31.03, -9.24, 19.285], [-34.819, -6.282, 19.264], [-36.571, -8.3, 19.354], [-38.304, -10.331, 19.3], [-35.542, -10.759, 19.252], [-39.327, -7.852, 19.328], [-41.072, -9.868, 19.274], [-42.796, -11.916, 19.357], [-40.041, -12.374, 19.295], [-43.789, -9.429, 19.277], [-45.552, -11.466, 19.291], [-47.274, -13.506, 19.279], [-44.542, -13.962, 19.294], [-48.299, -11.033, 19.227], [-25.071, -7.147, 21.607], [-26.085, -4.67, 21.607], [-27.824, -6.697, 21.607], [-29.564, -8.724, 21.607], [-28.838, -4.22, 21.607], [-30.578, -6.247, 21.607], [-32.317, -8.273, 21.607], [-34.057, -10.3, 21.607], [-33.331, -5.796, 21.607], [-35.071, -7.823, 21.607], [-36.81, -9.85, 21.607], [-38.55, -11.876, 21.607], [-37.824, -7.373, 21.607], [-39.564, -9.399, 21.607], [-41.303, -11.426, 21.607], [-43.043, -13.453, 21.607], [-42.317, -8.949, 21.607], [-44.057, -10.976, 21.607], [-45.796, -13.002, 21.607], [-47.536, -15.029, 21.607], [-46.81, -10.525, 21.607], [-48.55, -12.552, 21.607], [-24.829, -5.646, 23.832], [-25.843, -3.169, 23.832], [-27.582, -5.196, 23.832], [-29.322, -7.222, 23.832], [-26.568, -7.673, 23.832], [-30.336, -4.745, 23.832], [-32.075, -6.772, 23.832], [-33.815, -8.799, 23.832], [-31.061, -9.249, 23.832], [-34.829, -6.322, 23.832], [-36.568, -8.348, 23.832], [-38.308, -10.375, 23.832], [-35.554, -10.826, 23.832], [-39.322, -7.898, 23.832], [-41.062, -9.925, 23.832], [-42.801, -11.952, 23.832], [-40.048, -12.402, 23.832], [-43.815, -9.474, 23.832], [-45.555, -11.501, 23.832], [-47.294, -13.528, 23.832], [-44.541, -13.978, 23.832], [-48.308, -11.051, 23.832]]}, "notes_on_the_results": {"warnings": ["The ceramic's top, from which the height is taken, is at its highest O, and 0.38 Å above the bare face's. Of the atoms in its outer 1 Å, 2 of 4 O have risen by 0.15 to 0.38 Å, 2 of 4 O have sunk by 0.17 to 0.28 Å and 1 of 4 La has sunk by 0.11 Å. The rest have kept their heights within 0.1 Å."]}, "run_times": ["search of a film's placings with PET-MAD (208 atoms): 235 s on 16 vCPUs (AMD EPYC).", "r²SCAN+rVV10 relaxation of a slab, 5 runs (88 to 208 atoms): 126 to 736 s each on 16 vCPUs (AMD EPYC, Intel Xeon).", "r²SCAN+rVV10 levels of a slab (208 atoms): 133 s on 16 vCPUs (AMD EPYC)."]}